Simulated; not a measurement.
{"property": "core-level binding energies and their shifts (XPS)", "surface": "amorphous SiO₂ with 4.1 OH per nm²", "species": "What this step leaves on the surface.", "step": "First ligand exchange, on amorphous SiO₂ with 4.1 OH per nm²: Hf(NEtMe)₄ binds at O–H and loses NEtMe as HNEtMe", "equation": "O–H* + Hf(NEtMe)₄ → O–Hf(NEtMe)₃* + HNEtMe", "notation": "A star marks what is bound to the surface. NEtMe is ethylmethylamido.", "molecules": ["Hf(NEtMe)₄, tetrakis(ethylmethylamido)hafnium (TEMAH)", "HNEtMe, ethylmethylamine"], "structure_from": "r²SCAN+rVV10 in our DFT code relaxed it, after a search with a learned potential. In that functional the step's energy is -2.06 eV, where a negative one is downhill. That doesn't show that the step occurs, and the product may have lower forms.", "series": ["Core levels after a step on several surfaces: Hf(NEtMe)₄ binds at X–H and loses NEtMe as HNEtMe, changing the surface", "Core levels after a step on amorphous SiO₂ with 4.1 OH per nm²: HfL₄ binds at O–H and loses L as HL, changing the ligand L", "Core levels after a step on amorphous SiO₂ with 4.1 OH per nm²: Hf(NEtMe)₄ loses one NEtMe after another, the first as it arrives from the gas, changing the number of ligands already lost"], "slab": "The slab was cut from a glass that the learned potential PET-MAD-S 1.6 quenched from the melt, and that r²SCAN+rVV10 relaxed to zero stress. Its lower part is held, and the cut bonds there are capped with H or OH. That potential chose which silanols to condense, and annealed the top, and r²SCAN+rVV10 then chose among several forms. Here its cell has 60 O, 29 Si, 35 H, Hf, 9 C and 3 N in all, on 1.45 nm², which makes 0.69 of the added species per nm². This is one patch of 1.5 nm² of one glass, whose sites differ from each other and from other patches'. It has strained small rings, and hollows about 5 Å deep. The clean face is metastable, as a rearranged form of a slab of 101 atoms lies about 1.6 eV lower in r²SCAN+rVV10.", "definition": "A binding energy is the energy that takes one electron out of that atom's core shell, with the other electrons relaxed and the nuclei held, as in the main line of an X-ray photoelectron spectrum (XPS). It counts from the clean face's vacuum level, with the substrate's own lines held where they are on the clean face, as spectra are aligned in practice. A measured spectrum counts from the sample's Fermi level, and so lies several eV lower, so it's the distances between the lines here, the substrate's included, that compare with one. A shift is this line less the other, so that a positive one is a higher binding energy. Its initial-state part is the change in the depth of the shell's Kohn–Sham level without a hole, and its final-state part is the rest, which is negative where the hole is better screened. Satellites, multiplets and vibrations are left out.", "method": "Plane-wave PAW DFT in VASP 6.6.1, in r²SCAN, HSE06 and PBEsol, all on that one structure, with a cutoff of 450 eV, real-space projectors, Gaussian smearing of 0.05 eV, the Γ point, and the Coulomb kernel cut off across the vacuum. The PAW files are O, Si_GW, H, Hf_sv_GW, C and N_GW. Each energy is the difference of two self-consistent total energies, with and without the hole (ΔSCF). The hole is spherical and has no spin, and the rest of the core is frozen. The runs have no spin. The electron leaves the slab. Our own classical correction turns the thin slab, with a hole in every cell, into a thick solid with one hole. It treats the hole as a charge in a layered dielectric (after Komsa and Pasquarello, Phys. Rev. Lett. 110, 095505, 2013), whose permittivity is the slab's own answer to a field in r²SCAN. With a hole the bands' fillings are held, with few or no empty bands, so VASP's warnings of too few bands and of their order are expected. The energy is minimised until a step gains under 3 meV, or for at most 16 steps (twice, if those still gain over 30), in PBEsol from the ground state's orbitals, and then in each other functional from the last one's. That aims at the state which grows out of the ground state, though where the hole pulls an empty level down, electrons can drift into it. Charges are Bader's, from critic2, and count the hole's own. They're only a rough guide to a shift, since a hole makes its atom's basin swell, and the border between two atoms of one element moves easily. So a species' gain of Bader electrons overstates what the hole draws from the slab, most of all where its atom is bonded to the surface. A bond here is a distance within about 0.4 Å of the sum of two covalent radii.", "scale": "The calculation gives only differences, so each functional is made to match one measured line of each element, which no shift depends on: Hf 4f7/2 at 14.2 eV from the Fermi level in hafnium (as given by the X-Ray Data Booklet), with HSE06 made to match r²SCAN on HfCl4 gas instead; N 1s at 405.52 eV in NH3 gas (as given by Jana and Herbert, 2023); C 1s at 290.84 eV in CH4 gas (as given by Wang and Chong, 2025); O 1s at 539.9 eV in H2O gas (as given by Ozaki et al., 2016); Si 2p3/2 at 107.1 eV in SiH4 gas (our estimate from the 107.3 eV that Ozaki et al., 2016 give for Si 2p, which we take for the doublet's centre). ", "known_errors": "Our lab check was on OH, water and small molecules on oxides, half of them on TiO₂. r²SCAN missed 14 measured shifts between two lines of one element in one sample by 0.30 eV on average, or 11% of their mean size (HSE06 by 0.31 eV and PBEsol by 0.29 eV), and by 1.1 at most, and had the right sign in 14 of the 14 of 0.2 eV or more. It missed 4 distances between lines of unlike elements by 0.34 eV on average, or 0.16% (HSE06 by 0.26 eV and PBEsol by 0.53 eV), and by 0.5 at most. That met our own marks. It had no case like this one, with such a species on this sort of substrate, so these values' errors may be larger. A transition metal's own line in a compound is less sure: r²SCAN missed 6 measured shifts of Ti, Cr, Fe and Co between gases by 0.45 eV on average, or 18% (HSE06 by 0.30 eV). The scale of Hf is set in a metallic crystal, and carries over to other materials less well. On such scales r²SCAN's binding energies of gases were off from measurements by -0.1 to +0.1 eV for Sn, -1.2 to -0.3 eV for Ti, -1.1 to -0.3 eV for Cr, +0.3 to +0.4 eV for Fe and +0.2 to +0.9 eV for Co (at most 0.3%), and no other element was tested. A distance between such a line and another element's has that error too, and shifts between like compounds should be surer. On the molecules by which we chose the PAW files, r²SCAN's shifts differed on average from those of all-electron PySCF, whose whole core relaxes, by 0.04 eV for Hf (2%; 3 molecules; 0.25 eV in the final-state part alone), 0.04 eV for N (1%; 8 molecules; 0.02 eV in the final-state part alone), 0.05 eV for C (1%; 10 molecules; 0.03 eV in the final-state part alone), 0.03 eV for O (2%; 8 molecules; 0.05 eV in the final-state part alone) and 0.18 eV for Si (7%; 6 molecules; 0.11 eV in the final-state part alone). In tests on a few insulators and semiconductors, a line moved by 0.03 eV on average and 0.16 at most with the holes twice as far apart, at the same coverage (21 holes, in PBEsol); by 0.03 eV on average and 0.10 at most with a thicker slab (9 holes, in PBEsol); by 0.01 eV on average and 0.08 at most with a finer k-mesh (15 holes, in PBEsol); by 0.03 eV on average and 0.13 at most with a cutoff of 600 eV and exact projectors (9 holes, in r²SCAN). Between our thin slabs of one compound, the distance of the substrate's own lines from each other varies by up to about 0.4 eV (0.7 in SrTiO₃). No shift of a surface species from a free molecule was checked against measurements, and such a one also has the error of the face's vacuum level. The lines are for this coverage, and include the field of the species in the other cells. In three PBEsol tests outside metals, a quarter of the coverage moved a line by 0.14 to 0.37 eV, or 14 to 27% of the species' change to the vacuum level. A line also depends on its structure: bonds 0.02 Å shorter moved one molecule's Hf 4f by 0.22 eV.", "substrate": {"about": "Its own lines are of a hole on one atom near the clean slab's middle, which is only 5 Å under its outermost atoms, moved by their initial-state shifts to the mean of that element's atoms there.", "binding_energy_eV": {"Si 2p3/2": {"r²SCAN": 108.86, "HSE06": 108.91, "PBEsol": 108.59}, "O 1s": {"r²SCAN": 538.2, "HSE06": 538.17, "PBEsol": 538.16}}, "standard_deviation_of_those_atoms'_levels_in_r²SCAN_eV": {"Si": 0.18, "O": 0.16}, "electronic_permittivity_in_the_slab's_middle_in_r²SCAN": 2.3, "change_of_the_vacuum_level_from_the_clean_face's_in_r²SCAN_eV": -0.58}, "lines": [{"line": "Hf 4f7/2", "atom": "Hf1", "which_is": "Hf in C9H24HfN3, bonded to 3 N, and to O of the surface", "atoms_like_it_with_itself": 1, "bond_lengths_ang": {"N": [2.0, 2.01, 2.1], "surface O": [1.97]}, "height_over_the_clean_face's_outermost_heavy_atom_ang": 1.1, "binding_energy_eV": {"r²SCAN": 21.19, "HSE06": 21.2, "PBEsol": 20.87}, "shifts": [{"from": "free Hf(NEtMe)4's Hf bonded to 4 N", "eV": {"r²SCAN": 1.06, "HSE06": 1.07, "PBEsol": 1.01}, "initial-state_part_in_r²SCAN_eV": 1.42, "final-state_part_in_r²SCAN_eV": -0.36}], "in_r²SCAN": {"bader_charge_without_and_with_the_hole_e": [2.38, 2.41], "species'_gain_of_bader_electrons_with_the_hole": 0.19, "correction_for_the_hole's_images_already_included_eV": 2.5}}, {"line": "N 1s", "atom": "N2", "which_is": "N in C9H24HfN3, bonded to 2 C and Hf", "atoms_like_it_with_itself": 2, "bond_lengths_ang": {"C": [1.45, 1.46], "Hf": [2.01]}, "height_over_the_clean_face's_outermost_heavy_atom_ang": 1.5, "binding_energy_eV": {"r²SCAN": 403.3, "HSE06": 403.34, "PBEsol": 403.45}, "shifts": [{"from": "free Hf(NEtMe)4's N bonded to 2 C and Hf", "eV": {"r²SCAN": 0.55, "HSE06": 0.53, "PBEsol": 0.51}, "initial-state_part_in_r²SCAN_eV": 1.01, "final-state_part_in_r²SCAN_eV": -0.46}], "in_r²SCAN": {"bader_charge_without_and_with_the_hole_e": [-1.3, -1.19], "species'_gain_of_bader_electrons_with_the_hole": 0.1, "correction_for_the_hole's_images_already_included_eV": 2.51}}, {"line": "N 1s", "atom": "N3", "which_is": "N in C9H24HfN3, bonded to 2 C and Hf", "atoms_like_it_with_itself": 1, "bond_lengths_ang": {"C": [1.47, 1.47], "Hf": [2.1]}, "hydrogen_bonds": ["accepted from O, 1.63 Å from the H"], "height_over_the_clean_face's_outermost_heavy_atom_ang": 0.7, "binding_energy_eV": {"r²SCAN": 403.67, "HSE06": 403.73, "PBEsol": 403.81}, "shifts": [{"from": "free Hf(NEtMe)4's N bonded to 2 C and Hf", "eV": {"r²SCAN": 0.92, "HSE06": 0.92, "PBEsol": 0.87}, "initial-state_part_in_r²SCAN_eV": 1.39, "final-state_part_in_r²SCAN_eV": -0.47}], "in_r²SCAN": {"bader_charge_without_and_with_the_hole_e": [-1.3, -1.21], "species'_gain_of_bader_electrons_with_the_hole": 0.14, "correction_for_the_hole's_images_already_included_eV": 2.46}}, {"line": "C 1s", "atom": "C4", "which_is": "C in C9H24HfN3, bonded to 3 H and N", "atoms_like_it_with_itself": 3, "bond_lengths_ang": {"H": [1.09, 1.1, 1.1], "N": [1.45]}, "height_over_the_clean_face's_outermost_heavy_atom_ang": 4.1, "binding_energy_eV": {"r²SCAN": 291.12, "HSE06": 291.15, "PBEsol": 291.07}, "shifts": [{"from": "free Hf(NEtMe)4's C bonded to 3 H and N (the mean of 4 such atoms, at 290.79 eV in r²SCAN, which lie from 290.73 to 290.92)", "eV": {"r²SCAN": 0.33, "HSE06": 0.33, "PBEsol": 0.3}, "initial-state_part_in_r²SCAN_eV": 0.7, "final-state_part_in_r²SCAN_eV": -0.37}], "in_r²SCAN": {"bader_charge_without_and_with_the_hole_e": [0.4, -0.74], "species'_gain_of_bader_electrons_with_the_hole": 0.09, "range_of_the_like_atoms'_initial-state_shifts_from_this_one_eV": [-0.02, 0.34], "correction_for_the_hole's_images_already_included_eV": 2.7}}, {"line": "C 1s", "atom": "C5", "which_is": "C in C9H24HfN3, bonded to 2 H, N and C", "atoms_like_it_with_itself": 3, "bond_lengths_ang": {"H": [1.1, 1.1], "N": [1.46], "C": [1.52]}, "height_over_the_clean_face's_outermost_heavy_atom_ang": 2.4, "binding_energy_eV": {"r²SCAN": 291.13, "HSE06": 291.17, "PBEsol": 291.1}, "shifts": [{"from": "free Hf(NEtMe)4's C bonded to 2 H, N and C", "eV": {"r²SCAN": 0.31, "HSE06": 0.31, "PBEsol": 0.27}, "initial-state_part_in_r²SCAN_eV": 0.92, "final-state_part_in_r²SCAN_eV": -0.61}], "in_r²SCAN": {"bader_charge_without_and_with_the_hole_e": [0.41, -0.74], "species'_gain_of_bader_electrons_with_the_hole": 0.07, "range_of_the_like_atoms'_initial-state_shifts_from_this_one_eV": [-0.21, 0.04], "correction_for_the_hole's_images_already_included_eV": 2.57}}, {"line": "C 1s", "atom": "C6", "which_is": "C in C9H24HfN3, bonded to 3 H and C", "atoms_like_it_with_itself": 3, "bond_lengths_ang": {"H": [1.09, 1.09, 1.1], "C": [1.52]}, "height_over_the_clean_face's_outermost_heavy_atom_ang": 1.3, "binding_energy_eV": {"r²SCAN": 290.27, "HSE06": 290.28, "PBEsol": 290.22}, "shifts": [{"from": "free Hf(NEtMe)4's C bonded to 3 H and C", "eV": {"r²SCAN": 0.17, "HSE06": 0.16, "PBEsol": 0.12}, "initial-state_part_in_r²SCAN_eV": 0.77, "final-state_part_in_r²SCAN_eV": -0.6}], "in_r²SCAN": {"bader_charge_without_and_with_the_hole_e": [0.03, -1.14], "species'_gain_of_bader_electrons_with_the_hole": 0.06, "range_of_the_like_atoms'_initial-state_shifts_from_this_one_eV": [-0.29, 0.01], "correction_for_the_hole's_images_already_included_eV": 2.48}}, {"line": "O 1s", "atom": "O7", "which_is": "surface O bonded to Si, and to Hf of the species", "atoms_like_it_with_itself": 1, "bond_lengths_ang": {"Si": [1.59], "species Hf": [1.97]}, "height_over_the_clean_face's_outermost_heavy_atom_ang": -0.4, "binding_energy_eV": {"r²SCAN": 536.74, "HSE06": 536.73, "PBEsol": 536.77}, "shifts": [{"from": "the substrate's own line", "eV": {"r²SCAN": -1.46, "HSE06": -1.44, "PBEsol": -1.4}, "initial-state_part_in_r²SCAN_eV": -0.83, "final-state_part_in_r²SCAN_eV": -0.63}], "in_r²SCAN": {"bader_charge_without_and_with_the_hole_e": [-1.49, -0.84], "correction_for_the_hole's_images_already_included_eV": 2.39}}], "agreement_of_the_functionals": {"shifts_whose_sign_they_agree_on": 7, "shifts_whose_sign_they_disagree_on": 0, "their_mean_span": "0.05 eV, or 7% of the shifts' mean size"}, "clean_face's_top_atoms'_binding_energies_in_r²SCAN_eV": ["O bonded to H and Si, 0.0 Å deep: 537.80", "O bonded to H and Si, 0.4 Å deep: 538.92", "O bonded to 2 Si, 2.8 Å deep: 538.15"], "structure": {"about": "In Å, with z along the outward normal. The atoms with lines are numbered, and the rest of the species and the slab's nearest atoms follow.", "cell_ang": [[12.048, 0.0, 0.0], [-0.184, 12.041, 0.0], [0.0, 0.0, 25.0]], "atoms": ["Hf1 0.00 0.00 0.00", "N2 1.64 -1.08 0.46", "N3 0.63 1.96 -0.38", "C4 -0.91 -0.45 3.00", "C5 -2.48 0.51 1.39", "C6 0.39 -3.20 0.22", "O7 -1.09 -0.74 -1.47", "C -3.57 -0.56 1.45", "N -1.13 0.01 1.65", "H -3.35 -1.36 0.74", "H -3.64 -1.00 2.45", "H -4.53 -0.13 1.19", "H -2.71 1.33 2.09", "H -2.51 0.96 0.39", "H 0.14 -0.72 3.13", "H -1.16 0.34 3.73", "H -1.52 -1.33 3.25", "C 0.13 3.20 1.71", "C 1.07 3.02 0.54", "C 1.54 1.89 -1.53", "H 0.08 2.30 2.33", "H -0.88 3.42 1.37", "H 0.46 4.03 2.34", "H 1.14 3.97 -0.02", "H 2.09 2.81 0.90", "H 1.25 1.10 -2.23", "H 2.59 1.72 -1.24", "H 1.53 2.83 -2.11", "C 1.71 -2.53 0.56", "C 2.91 -0.45 0.78", "H 0.47 -4.28 0.34", "H 0.09 -2.99 -0.81", "H -0.41 -2.85 0.89", "H 2.50 -2.91 -0.11", "H 2.02 -2.80 1.58", "H 3.69 -0.74 0.06", "H 3.26 -0.75 1.78", "H 2.83 0.64 0.77", "Si -2.03 -0.98 -2.74", "H -0.55 2.85 -1.05", "O 1.41 2.84 -4.65", "O -1.64 0.13 -3.85", "O -5.09 1.08 -1.07", "O -1.27 3.50 -1.41", "O -1.80 -2.51 -3.32", "O -3.59 -0.73 -2.39", "O 1.98 7.74 -2.36", "O -0.11 5.94 -1.79", "H -3.05 3.20 -1.35", "O 4.26 8.96 -2.30", "Si 0.87 4.38 -4.52", "O 1.62 0.18 -5.01", "H -4.81 2.01 -1.19", "O 1.66 5.44 -3.55", "O -0.63 4.37 -3.88", "O -6.12 -0.98 -2.28", "Si 0.86 6.69 -2.86", "Si 3.06 8.54 -3.28", "Si -1.14 4.79 -2.37", "O -0.12 7.58 -3.80", "Si 0.99 1.57 -5.60", "O -3.98 3.38 -1.60"]}, "run_times": ["the ground state of a slab in VASP, in PBEsol and then r²SCAN and then HSE06, with its answer to a field (137 atoms): 1,261 s on 16 vCPUs (AMD EPYC).", "a core hole of a slab in VASP, in PBEsol and then r²SCAN and then HSE06, 7 runs (137 atoms): 947 to 1,459 s each on 16 vCPUs (AMD EPYC)."]}